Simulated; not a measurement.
{"formula": "V5Mo4", "space_group": "I4/mmm", "property": "orbital make-up of the electronic states", "method": {"name": "r²SCAN, with Löwdin's projections of the states", "program": "our DFT code", "known_error": "In our tests on 61 crystals, our DFT code and VASP agreed within 0.05 eV on a centre and 1 point on a share nine times in ten, but another choice of orbitals often changes a share by 10 to 60% of itself, and typically moves a centre by 0.1 eV, or by 0.3 for an early metal's d and 0.7 for a metal's p."}, "notes": ["Our DFT code projects the states on free atoms' orbitals, made orthogonal by Löwdin's method, and our own script averages over energy, so counts and shares are approximate.", "A shell's centre is the mean energy of the middle 80% of its filled states, over all its element's atoms, and its marks are the means around their 10% and 90% points. Its count includes its share of the bonds, so a formally empty shell has one too.", "Energies are from the Fermi level, and states are counted down to −17 eV. A shell may have gaps between its marks, so its centre is a mean and needn't be a level. Weight in a distant band can pull a mark far out, and the centre too.", "Densities of states are of both spins, and are converged to about 5%, except beside narrow peaks and in dips. Those at the Fermi level are averaged over about 0.1 eV, so beside a steep edge they take in its tail.", "The rest of the states lies in shells that aren't named, such as most elements' outer s, or in no orbital, as between the atoms. Most metals' empty p shells aren't projected on, so their neighbours' counts and shares take in part of that weight."], "values": {"filled_shells": {"V 3d": {"electrons_per_atom": 3.9, "centre_eV": -1.47, "lower_mark_eV": -3.4, "upper_mark_eV": -0.3}, "Mo 4d": {"electrons_per_atom": 5.4, "centre_eV": -2.25, "lower_mark_eV": -3.9, "upper_mark_eV": -0.6}}, "states_at_the_fermi_level_per_eV_per_atom": 0.89, "mean_states_per_eV_per_atom_in_ranges_from_the_fermi_level": {"−1.5 to 0 eV": 1.44, "−0.3 to 0 eV": 1.21, "0 to 0.3 eV": 0.64, "0 to 1.5 eV": 0.61}, "shares_at_the_fermi_level_percent": {"V 3d": 60, "Mo 4d": 25, "the rest": 15}, "states_at_the_fermi_level_per_eV_per_atom_of_its_element": {"V 3d": 0.96, "Mo 4d": 0.49}}, "structure": {"cell": {"a": 9.15, "c": 3.052}, "sites": [["V", "2a", 0, 0, 0], ["V", "8i", 0.335, 0, 0], ["Mo", "8h", 0.3333, 0.3333, 0]], "relaxed_in": "r²SCAN", "starting_structure": "a calculated one from the Alexandria database"}, "ground_state": {"method": "r²SCAN", "program": "our DFT code", "energy_above_hull_meV_per_atom": 15, "magnetic_order": "none"}, "notes_on_the_results": {"notes": ["Within 1.5 eV of the Fermi level the density of states, per eV and atom and averaged over about 0.1 eV, is highest (1.78) at −0.65 eV. It stays above half of that from −2.18 to −0.03 eV, which reaches beyond those 1.5 eV. Within 1.5 eV of the Fermi level it is lowest (0.47) at +0.35 eV."]}, "run_times": {"this_property": ["Our DFT code, r²SCAN single point with density of states (9 atoms, 12×12×12 k-mesh, 23×23×23 k-mesh for the density of states): 44 s on 16 vCPUs (AMD EPYC)."]}}